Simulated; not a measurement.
{"fragment": "Al(C2H5)3", "formula": "AlC6H15", "covered_by": "I*, 9 in the cell, or 6.4 a nm²", "face": "Al₃Ti(110)", "about": "Part of a network of reactions for the thermal atomic layer deposition of Al3Ti on itself. The slab was cut from the crystal at rev-vdW-DF2's lattice (a = 3.833, c = 8.610 Å), and is 8.1 Å thick, with its lowest 57% of atoms held and Al outermost. In rev-vdW-DF2 it had the lowest surface energy of 23 endings of 9 low-index faces that aren't polar, each in its smallest cell, at chemical potentials midway between those of the film's equilibria with its two neighbouring solids. In rev-vdW-DF2's tests of this slab with Cl, CO and an adatom, a finer k-mesh than the energies' moved an energy of adsorption by up to 0.03 eV (1.9%), a wider cell (where the site was the same) by 0.007 eV (0.5%), and more held layers by 0.07 eV (4.5%), where the percentages are of those energies' mean size.", "method": "Plane-wave PAW DFT in our DFT code. rev-vdW-DF2 made the structures and vibrations, from starts that learned potentials proposed, and r²SCAN+rVV10, optB88-vdW and RPBE are single points on those structures. optB88-vdW is close kin to rev-vdW-DF2, so their agreement shows little. RPBE has no dispersion, so it binds large fragments too weakly, to the slab and to each other. A star marks what is adsorbed. Energies are electronic, with no zero-point energy unless they say so. PET-MAD ran with D3 dispersion. The slab is Al66Ti18, with its lowest 48 atoms held, in a cell of 1.40 nm² by 27.5 Å, with a dipole correction. Its k-mesh is 2×2 shifted for structures and 3×3 shifted for energies, which are extrapolated from a Gaussian smearing of 0.2 eV. Each energy had a search for lower electronic states. rev-vdW-DF2's also tested for a magnet, and the other methods have spin only where it found one. In a bond or a structure the slab's atoms are marked (s) and the layer's (l), and z is from the slab's highest atom under the layer alone. Atoms count as bonded within 1.22 times the sum of their covalent radii plus 0.1 Å, and hollows of different stacking aren't told apart. Wavenumbers are with the slab held still, so by the reduced mass the stretch of a bond to one of its atoms is too low, by up to about half where that atom is much the lighter. The layer is held still too, so the stretch of a heavy atom's bond to one of its light atoms can be several times too low. The layer's copies are spectators, and whatever the equation names is added to them. Every structure has that same count, which stay whole on the slab but are arranged anew, and its energy is taken against the layer alone, as its own search arranged it, which needn't be the lowest way. What is added can squeeze the spectators into the rest of a small cell, which can cost more than on a wide face at this coverage. Only a metal atom that is added, bare or in a complex, may bond to spectators, and not if one of its ligands is their like. Any other bond to one counts as another species, and so as another step. Whether such a layer would form, or last at a process's temperature, isn't tested here.", "the_layer_alone_in_rev-vdW-DF2": {"copies_by_their_bonds": {"I to 1 Al": 3, "I to 1 Al and 1 Ti": 2, "I to 2 Al and 1 Ti": 2, "I to 2 Al": 2}}, "known_errors": ["Against 9 binding energies of H, O and small molecules on Ru, Rh and Ir, derived from measurements, the mean absolute error was 0.33 eV (29% of the mean size) in rev-vdW-DF2, 0.49 (43%) in r²SCAN+rVV10, 0.33 (29%) in optB88-vdW and 0.29 (25%) in RPBE. In rev-vdW-DF2, all of them were too strong. RPBE's error is mostly that of NH₃ and two alkanes, which it binds too weakly or not at all. In rev-vdW-DF2, 7 differences between them of over 0.2 eV (0.61 on average) were 25% off, and 100% had the right sign. So rev-vdW-DF2 missed our pass mark (0.2 eV and 25%, with differences under 50% off and 85% right in sign). Trends between faces are barely tested. No measured case had a halogen, a precursor or a large ligand, or was on Mo or a compound.", "In all 26 whole reactions that were checked against tabulated enthalpies (of metal halides, carbonyls and RuO₄), all four methods put the way from the gaseous precursor to the film too far uphill, by a mean 1.6 to 1.9 eV a molecule (47% to 57% of the mean size). Their spread doesn't show this error, and how it's shared among the steps is unknown.", "That check is of clean faces. Among spectators only two values were checked, water's binding among O on Ru and CO's barrier to burning among O on Rh (with 0.44 of a layer, against the measured 0.5), and the mean absolute error was 0.18 eV (20% of the mean size) in rev-vdW-DF2, 0.33 (37%) in r²SCAN+rVV10, 0.18 (21%) in optB88-vdW and 0.27 (30%) in RPBE. These are too few for a pass.", "A lower arrangement may exist. A fragment that is no step's reactant has seldom had such a start.", "Of 161 random states and tops on covered faces, a search twice as long from another seed found one lower by over 0.1 eV for 29 (18%), by 1.12 eV at most, and only a higher one for 25. It found one for 1 of the 2 that had none.", "In 14 random cases with no spin in the narrower cells, VASP's r²SCAN+rVV10 gave the saddles' heights over their two ends within 0.008 eV of this program's on average (1.0% of their mean size), and 0.04 eV at worst."], "search": "The learned potential PET-MAD relaxed 56 starts, and then 48 changes to the lowest. The starts brought the free molecule down onto the layer or into a hole in it, or took its poses from the clean face, so a lower form may lie behind a barrier. Some were set aside, as one of the slab's atoms left its site (5 starts); two spectators came within bonding distance (4 starts); a spectator rose out of contact with the slab (1 start). Another learned potential relaxed the lowest again. DFT relaxed 3 of the proposed structures.", "reaction": "Al(C2H5)3(g) → Al(C2H5)3*", "its_energy_eV": {"covered": {"rev-vdW-DF2": -0.74, "r²SCAN+rVV10": -0.81, "optB88-vdW": -0.93, "RPBE": 0.27, "range": "1.20 eV, 175% of their mean size (0.19 eV without RPBE)", "signs": "differ, but only by RPBE's"}}, "in_rev-vdW-DF2": {"bonded": "it lies clear of the slab; Al to a spectator's I", "bonds_to_the_slab_Å": "none, and the nearest contact is 4.10 Å", "own_bonds_Å": {"Al1–C2": 1.99, "C2–C5": 1.54, "Al1–C9": 2.0, "C9–C12": 1.54, "Al1–C16": 1.99, "C16–C19": 1.54}, "bader_charge_e": -0.05, "bader_charges_e": {"Al1": 2.21, "C2": -0.65, "C5": 0.03, "C9": -0.65, "C12": 0.03, "C16": -0.65, "C19": 0.03}, "work_function_eV": {"the_layer_alone": 5.03, "with_it": 5.24}, "wavenumbers_cm-1": "36 45 49 68 72 85 93 99 107 114 121 151 188 211 220 249 298 308 460 531 544 600 617 636 882 884 906 920 930 934 974 985 991 1156 1161 1169 1209 1209 1214 1357 1362 1363 1387 1392 1397 1441 1442 1445 1452 1453 1455 2880 2883 2898 2905 2910 2910 2914 2929 2934 2953 2956 2957 2973 2978 2980", "to_the_nearest_spectators_Å": ["Al1–I(l) 3.05", "H11–I(l) 3.07", "H11–I(l) 3.14"], "structure_Å": "Al1 0.00 0.00 5.02; C2 -1.20 1.38 5.81; H3 -0.75 2.38 5.72; H4 -1.21 1.16 6.89; C5 -2.64 1.40 5.28; H6 -3.13 0.42 5.39; H7 -2.67 1.65 4.20; H8 -3.27 2.14 5.80; C9 -0.80 -1.76 4.52; H10 -1.85 -1.78 4.86; H11 -0.86 -1.86 3.42; C12 -0.04 -2.97 5.10; H13 0.00 -2.93 6.20; H14 -0.50 -3.94 4.83; H15 1.00 -3.01 4.75; C16 1.95 0.03 5.41; H17 2.50 -0.47 4.58; H18 2.11 -0.64 6.28; C19 2.57 1.40 5.70; H20 3.65 1.35 5.92; H21 2.45 2.09 4.84; H22 2.09 1.89 6.56; I(l) 0.24 1.68 2.49; I(l) 1.68 -2.06 1.70; I(l) -3.16 -0.56 1.71"}, "notes": ["On the clean face it relaxed to Al(C2H5)* + 2 C2H5*."], "run_times": ["a search for a fragment's layers with the learned potential PET-MAD (102 atoms): 2,331 s on 16 vCPUs (AMD EPYC).", "anneals by molecular dynamics, and relaxations with a learned potential, and not DFT (93 atoms): 126 s on one shared H100.", "relaxations with a learned potential, and not DFT, 2 runs (93 to 115 atoms): 3 s each on one shared H100.", "rev-vdW-DF2 relaxation of a slab in our DFT code, 7 runs (93 to 115 atoms): 80 to 255 s each on 16 vCPUs (AMD EPYC, Intel Xeon).", "rev-vdW-DF2 single point on a slab in our DFT code, with a search for lower electronic states, 4 runs (93 to 115 atoms): 29 to 361 s each on 16 vCPUs (AMD EPYC).", "a search for a fragment's poses with the learned potential PET-MAD (106 atoms): 2,169 s on 16 vCPUs (AMD EPYC).", "a search for a fragment's poses among spectators with the learned potential PET-MAD (115 atoms): 793 s on 16 vCPUs (AMD EPYC).", "r²SCAN+rVV10 single point on a slab in our DFT code, with a search for lower electronic states, 2 runs (93 to 115 atoms): 204 to 222 s each on 16 vCPUs (AMD EPYC).", "optB88-vdW single point on a slab in our DFT code, with a search for lower electronic states, 2 runs (93 to 115 atoms): 70 to 80 s each on 16 vCPUs (AMD EPYC).", "RPBE single point on a slab in our DFT code, with a search for lower electronic states, 2 runs (93 to 115 atoms): 44 to 61 s each on 16 vCPUs (AMD EPYC).", "rev-vdW-DF2 force constants of an adsorbate by finite differences in our DFT code, 4 runs (115 atoms): 575 to 702 s each on 16 vCPUs (AMD EPYC)."]}